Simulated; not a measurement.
{"formula": "BiSb3Te6", "space_group": "R-3m", "property": "point defect", "of": {"defect": "Bi vacancy"}, "method": {"name": "HSE06 supercell at one k-point, with the atoms held where r²SCAN+rVV10 left them after a search in PBEsol, and corrected for its size", "program": "VASP 6.6.1, with our DFT code for the band gap and the permittivities, and pydefect 0.10.1 for the correction", "known_error": "This sort of defect wasn't checked systematically, but donors' levels deeper than 0.1 eV were 0.3 eV from measured ones on average, and anion vacancies' 0.5 eV."}, "notes": ["At a charge of −1 or above, the vacancy's holes can bond the anions around it in many ways. So further starting structures brought those anions together, or moved one towards the empty site. The most promising new structures, if any, were also relaxed in r²SCAN+rVV10, and count where it finds them clearly lower. A still lower one isn't ruled out.", "A shallow level's depth isn't the hybrid's own, since the model takes its mass and permittivity from the study in r²SCAN.", "The remaining notes are on the crystal's structure and ground state.", "The ground state's band edges weren't searched for again with spin–orbit coupling, so its gap with that may be too wide. The ground state's two gaps alone don't show whether spin–orbit coupling has inverted the bands.", "Without spin–orbit coupling, the gap in r²SCAN+rVV10 of a compound of Pb, Bi or Po can be far wider than the real one, as it is in PbTe and Bi₂Te₃.", "With spin–orbit coupling a gap in r²SCAN+rVV10 is usually too narrow, unless the bands are inverted, so it needn't be nearer the real one than the gap without."], "caution": "Some of these results are doubtful; see the notes after them.", "values": {"host_band_gap_eV": 0.52, "stable_charges": [0, -1, -2, -3], "transition_levels": [{"charges": "0/-1", "above_valence_band_eV": 0.0, "below_conduction_band_eV": 0.52, "kind": "shallow acceptor"}, {"charges": "-1/-2", "above_valence_band_eV": 0.0, "below_conduction_band_eV": 0.52, "kind": "shallow acceptor"}, {"charges": "-2/-3", "above_valence_band_eV": 0.0, "below_conduction_band_eV": 0.52, "kind": "shallow acceptor"}]}, "structure": {"cell": {"a": 8.628, "c": 31.106}, "sites": [["Bi", "6c", 0, 0, 0.3984], ["Sb", "18h", 0.1659, 0.8341, 0.9363], ["Te", "3a", 0, 0, 0], ["Te", "6c", 0, 0, 0.2162], ["Te", "9e", 0.5, 0, 0], ["Te", "18h", 0.1621, 0.8379, 0.1192]], "relaxed_in": "r²SCAN+rVV10", "starting_structure": "an ordered model of a disordered alloy, made by putting other elements into a structure from the Materials Project or the Crystallography Open Database and relaxing it with the learned potential PET-OMat"}, "ground_state": {"method": "r²SCAN+rVV10", "program": "our DFT code", "energy_above_hull_meV_per_atom": 0, "magnetic_order": "none"}, "notes_on_the_results": {"notes": ["Charges from +3 to −3 were calculated, in a supercell of 60 atoms whose images lie 11.5 Å apart. There, at one mean-value k-point, away from Γ, VASP relaxed 28 defect structures with PBEsol, and then, with r²SCAN+rVV10, the best at each charge that the defect held. A relaxation stops, often at its first step in the second functional, once it is predicted to gain under 4 meV more in the first or 8 meV in the second, and that gain is counted. One that runs out of steps may have up to 50 meV left. The size correction (after Kumagai and Oba) uses a static permittivity of 26 to 154 by axis, from our DFT code's perturbation theory with r²SCAN. That functional gives this crystal a direct gap of only 0.39 eV, so the permittivity is a rough one, from a coarse k-mesh that avoids the points of high symmetry.", "VASP then ran HSE06 on three of the defect's structures and on the perfect cell, with the atoms held. Those are the states that were stable in r²SCAN or might become so, and the hybrid hasn't tested any other charge. The valence-band top is the perfect cell's highest level, moved by r²SCAN's step from its k-point to the true top, and the gap of 0.5 eV is HSE06's by our DFT code. These values leave out spin–orbit coupling, which narrows the ground state's gap by 0.20 eV.", "As the Fermi level rises through the gap, the defect's charge goes from 0 to −1, then −2, then −3. (0/−1) is shallow: no deeper state of its hole was found, and a hydrogen-like model with a calculated band mass of 0.16 free-electron masses binds it by under 0.01 eV. (−1/−2) is shallow: no deeper state of its hole was found, and a hydrogen-like model with a calculated band mass of 0.16 free-electron masses binds it by under 0.01 eV. (−2/−3) is shallow: no deeper state of its hole was found, and a hydrogen-like model with a calculated band mass of 0.16 free-electron masses binds it by under 0.01 eV. No positive state was found to be stable in the gap (though the crossing (+1/−3) lies only 0.02 eV inside the valence band).", "Counting from the valence-band top, the study from r²SCAN+rVV10's energies, in the same gap, has (0/−1) shallow, under 0.01 eV from the valence-band top by a hydrogen-like model; (−1/−2) shallow, under 0.01 eV from the valence-band top by a hydrogen-like model; (−2/−3) shallow, under 0.01 eV from the valence-band top by a hydrogen-like model.", "At a charge of −3, its 6 nearest Te (at first 3.06 to 3.21 Å away) move about 0.1 Å inwards.", "In HSE06 some of the charge is in a band at a charge of −2, so that state is left out.", "These further numbers aren't settled. A state at a charge of −2 isn't counted, since some of the charge is in a band. If it is counted, then by HSE06's own states, at +1, −2 and −3, (−2/−3) lies 0.36 eV inside the valence band. The energy of so spread a hole depends on the cell. At its one k-point, the perfect crystal's highest filled level lies 0.45 eV below the valence-band top, and the hole gains up to 0.07 eV by exchange with itself."]}, "run_times": {"this_property": ["Our DFT code, r²SCAN single point (20 atoms, 16 k-points): 11 s on 4 vCPUs (AMD EPYC).", "Our DFT code, r²SCAN single point (20 atoms, 108 k-points): 8 s on 16 vCPUs (AMD EPYC).", "Our DFT code, r²SCAN single point with band energies, 3 runs (20 atoms, 49 k-points): from 10 s (bands at 14 k-points) to 16 s (bands at 39 k-points) on 16 vCPUs (AMD EPYC), summing to 37 s.", "Our DFT code, r²SCAN single point with band energies (20 atoms, 36 k-points, bands at 4 k-points): 14 s on 4 vCPUs (AMD EPYC).", "Our DFT code, HSE06 single point with band energies (20 atoms, 25 k-points, bands at 5 k-points): 3.6 min on 32 vCPUs (AMD EPYC).", "Our DFT code, r²SCAN DFPT permittivity and Born charges with their ground state (20 atoms, 16 k-points): 5.5 min on 16 vCPUs (AMD EPYC).", "Our DFT code, r²SCAN DFPT Γ-point phonons with their ground state (20 atoms, 16 k-points): 32 min on 16 vCPUs (AMD EPYC).", "pydefect, finite-size charge corrections, 37 runs: 2 to 5 s each on 4 vCPUs, summing to 1.9 min.", "Its runs, timed or not, include those on the perfect crystal, and the semilocal search for the defect's structures."]}}